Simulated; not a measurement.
{"series": "Responses to fields and strains: Fluorite oxides with 2 Ce on cation sites, in a cell of 32 formula units, as a (001) film at -3% strain", "what_changes": "the host", "about": "These values are gathered from the members' own records, and the series may have further members that aren't given here. A pair of members is compared in the methods that have both. The methods disagree on it if two put it in opposite orders, each by more than any stated margin, and it's otherwise too close to tell if one is within that margin. Signs are counted likewise. A percentage is null where the mean size is within the margin. Agreement between methods doesn't show that they're right.", "quantities": [{"quantity": "the polar phase's static permittivity normal to the film", "methods_and_checks": ["DFT, for one domain at 0 K, from structures that the learned potential PET-MAD proposed. Each functional has its own relaxations. Against measurements, the static permittivity of stress-free cells in r²SCAN+rVV10 had errors of −31 to +145% (8 values) in HfO2 and its alloys and −11 to +27% (6 values) in ZrO2 and its alloys."], "members": [{"member": "Hf0.5Zr0.5O2", "r²SCAN+rVV10": 24.6, "r²SCAN": 25.0, "PBEsol": 25.6, "LDA": 24.5}, {"member": "HfO2", "r²SCAN+rVV10": 22.0, "r²SCAN": 22.4, "PBEsol": 23.0, "LDA": 22.0}, {"member": "ZrO2", "r²SCAN+rVV10": 27.9, "r²SCAN": 28.4, "PBEsol": 28.9, "LDA": 27.8}], "agreement": {"margin": 0.3, "all methods": {"on_each_member's_sign": {"agree": 3, "disagree": 0}, "on_each_pair's_order": {"agree": 3, "disagree": 0}}, "r²SCAN against r²SCAN+rVV10": {"on_each_member's_sign": {"agree": 3, "disagree": 0}, "on_each_pair's_order": {"agree": 3, "disagree": 0}, "mean_difference": 0.433, "mean_absolute_difference_as_percent_of_the_mean_size": 1.7, "mean_absolute_difference_in_changes_between_members_as_percent_of_their_mean_size": 1.7}, "PBEsol against r²SCAN+rVV10": {"on_each_member's_sign": {"agree": 3, "disagree": 0}, "on_each_pair's_order": {"agree": 3, "disagree": 0}, "mean_difference": 1.0, "mean_absolute_difference_as_percent_of_the_mean_size": 4.0, "mean_absolute_difference_in_changes_between_members_as_percent_of_their_mean_size": 0.0}, "LDA against r²SCAN+rVV10": {"on_each_member's_sign": {"agree": 3, "disagree": 0}, "on_each_pair's_order": {"agree": 3, "disagree": 0}, "mean_difference": -0.0667, "mean_absolute_difference_as_percent_of_the_mean_size": 0.3, "mean_absolute_difference_in_changes_between_members_as_percent_of_their_mean_size": 1.7}}}, {"quantity": "the polar phase's e33, in C/m²", "methods_and_checks": ["DFT, for one domain at 0 K, from structures that the learned potential PET-MAD proposed. Each functional has its own relaxations. Signs are for an axis along the polarisation, as counted from the fluorite structure. This quantity wasn't checked against measurements in HfO2 or ZrO2."], "members": [{"member": "Hf0.5Zr0.5O2", "r²SCAN+rVV10": -0.66, "r²SCAN": -0.43, "PBEsol": -0.58, "LDA": -0.84}, {"member": "HfO2", "r²SCAN+rVV10": -0.61, "r²SCAN": -0.41, "PBEsol": -0.53, "LDA": -0.73}, {"member": "ZrO2", "r²SCAN+rVV10": -0.74, "r²SCAN": -0.47, "PBEsol": -0.65, "LDA": -0.98}], "agreement": {"margin": 0.015, "all methods": {"on_each_member's_sign": {"agree": 3, "disagree": 0}, "on_each_pair's_order": {"agree": 3, "disagree": 0}}, "r²SCAN against r²SCAN+rVV10": {"on_each_member's_sign": {"agree": 3, "disagree": 0}, "on_each_pair's_order": {"agree": 3, "disagree": 0}, "mean_difference": 0.233, "mean_absolute_difference_as_percent_of_the_mean_size": 34.8, "mean_absolute_difference_in_changes_between_members_as_percent_of_their_mean_size": 53.8}, "PBEsol against r²SCAN+rVV10": {"on_each_member's_sign": {"agree": 3, "disagree": 0}, "on_each_pair's_order": {"agree": 3, "disagree": 0}, "mean_difference": 0.0833, "mean_absolute_difference_as_percent_of_the_mean_size": 12.4, "mean_absolute_difference_in_changes_between_members_as_percent_of_their_mean_size": 7.7}, "LDA against r²SCAN+rVV10": {"on_each_member's_sign": {"agree": 3, "disagree": 0}, "on_each_pair's_order": {"agree": 3, "disagree": 0}, "mean_difference": -0.18, "mean_absolute_difference_as_percent_of_the_mean_size": 26.9, "mean_absolute_difference_in_changes_between_members_as_percent_of_their_mean_size": 92.3}}}, {"quantity": "the polar phase's d33 with its plane clamped, in pm/V", "methods_and_checks": ["DFT, for one domain at 0 K, from structures that the learned potential PET-MAD proposed. Each functional has its own relaxations. Signs are for an axis along the polarisation, as counted from the fluorite structure. This quantity wasn't checked against measurements in HfO2 or ZrO2."], "members": [{"member": "Hf0.5Zr0.5O2", "r²SCAN+rVV10": -1.57, "r²SCAN": -1.03, "PBEsol": -1.41, "LDA": -1.96}, {"member": "HfO2", "r²SCAN+rVV10": -1.38, "r²SCAN": -0.94, "PBEsol": -1.26, "LDA": -1.65}, {"member": "ZrO2", "r²SCAN+rVV10": -1.81, "r²SCAN": -1.15, "PBEsol": -1.63, "LDA": -2.34}], "agreement": {"margin": 0.05, "all methods": {"on_each_member's_sign": {"agree": 3, "disagree": 0}, "on_each_pair's_order": {"agree": 3, "disagree": 0}}, "r²SCAN against r²SCAN+rVV10": {"on_each_member's_sign": {"agree": 3, "disagree": 0}, "on_each_pair's_order": {"agree": 3, "disagree": 0}, "mean_difference": 0.547, "mean_absolute_difference_as_percent_of_the_mean_size": 34.5, "mean_absolute_difference_in_changes_between_members_as_percent_of_their_mean_size": 51.2}, "PBEsol against r²SCAN+rVV10": {"on_each_member's_sign": {"agree": 3, "disagree": 0}, "on_each_pair's_order": {"agree": 3, "disagree": 0}, "mean_difference": 0.153, "mean_absolute_difference_as_percent_of_the_mean_size": 9.7, "mean_absolute_difference_in_changes_between_members_as_percent_of_their_mean_size": 14.0}, "LDA against r²SCAN+rVV10": {"on_each_member's_sign": {"agree": 3, "disagree": 0}, "on_each_pair's_order": {"agree": 3, "disagree": 0}, "mean_difference": -0.397, "mean_absolute_difference_as_percent_of_the_mean_size": 25.0, "mean_absolute_difference_in_changes_between_members_as_percent_of_their_mean_size": 60.5}}}, {"quantity": "the tetragonal phase's static permittivity normal to the film, with its fourfold axis along the film's normal", "methods_and_checks": ["DFT, for one domain at 0 K, from structures that the learned potential PET-MAD proposed. Each functional has its own relaxations. Against measurements, the static permittivity of stress-free cells in r²SCAN+rVV10 had errors of −31 to +145% (8 values) in HfO2 and its alloys and −11 to +27% (6 values) in ZrO2 and its alloys."], "members": [{"member": "Hf0.5Zr0.5O2", "r²SCAN+rVV10": 18.5, "r²SCAN": 18.6, "PBEsol": 19.9, "LDA": 20.1}, {"member": "HfO2", "r²SCAN+rVV10": 17.6, "r²SCAN": 17.8, "PBEsol": 18.9, "LDA": 19.0}, {"member": "ZrO2", "r²SCAN+rVV10": 18.9, "r²SCAN": 18.7, "PBEsol": 20.4, "LDA": 21.0}], "agreement": {"margin": 0.2, "all methods": {"on_each_member's_sign": {"agree": 3, "disagree": 0}, "on_each_pair's_order": {"agree": 2, "disagree": 0, "too_close_to_tell": 1}}, "r²SCAN against r²SCAN+rVV10": {"on_each_member's_sign": {"agree": 3, "disagree": 0}, "on_each_pair's_order": {"agree": 2, "disagree": 0, "too_close_to_tell": 1}, "mean_difference": 0.0333, "mean_absolute_difference_as_percent_of_the_mean_size": 0.9, "mean_absolute_difference_in_changes_between_members_as_percent_of_their_mean_size": 30.8}, "PBEsol against r²SCAN+rVV10": {"on_each_member's_sign": {"agree": 3, "disagree": 0}, "on_each_pair's_order": {"agree": 3, "disagree": 0}, "mean_difference": 1.4, "mean_absolute_difference_as_percent_of_the_mean_size": 7.6, "mean_absolute_difference_in_changes_between_members_as_percent_of_their_mean_size": 15.4}, "LDA against r²SCAN+rVV10": {"on_each_member's_sign": {"agree": 3, "disagree": 0}, "on_each_pair's_order": {"agree": 3, "disagree": 0}, "mean_difference": 1.7, "mean_absolute_difference_as_percent_of_the_mean_size": 9.3, "mean_absolute_difference_in_changes_between_members_as_percent_of_their_mean_size": 53.8}}}, {"quantity": "the monoclinic phase's static permittivity normal to the film, with its long axis (when stress-free) along the film's normal and its twofold axis in the film's plane", "methods_and_checks": ["DFT, for one domain at 0 K, from structures that the learned potential PET-MAD proposed. Each functional has its own relaxations. Against measurements, the static permittivity of stress-free cells in r²SCAN+rVV10 had errors of −31 to +145% (8 values) in HfO2 and its alloys and −11 to +27% (6 values) in ZrO2 and its alloys."], "members": [{"member": "Hf0.5Zr0.5O2", "r²SCAN+rVV10": 16.0, "r²SCAN": 16.2, "PBEsol": 16.5, "LDA": 15.8}, {"member": "HfO2", "r²SCAN+rVV10": 15.2, "r²SCAN": 15.4, "PBEsol": 15.8, "LDA": 15.1}, {"member": "ZrO2", "note": "In every method the monoclinic cell lies 40 to 43% of the way from the pure phase to the tetragonal phase, so its permittivity can be far from an undistorted one's.", "r²SCAN+rVV10": 18.3, "r²SCAN": 18.6, "PBEsol": 19.2, "LDA": 18.5}], "agreement": {"margin": 0.2, "all methods": {"on_each_member's_sign": {"agree": 3, "disagree": 0}, "on_each_pair's_order": {"agree": 3, "disagree": 0}}, "r²SCAN against r²SCAN+rVV10": {"on_each_member's_sign": {"agree": 3, "disagree": 0}, "on_each_pair's_order": {"agree": 3, "disagree": 0}, "mean_difference": 0.233, "mean_absolute_difference_as_percent_of_the_mean_size": 1.4, "mean_absolute_difference_in_changes_between_members_as_percent_of_their_mean_size": 3.2}, "PBEsol against r²SCAN+rVV10": {"on_each_member's_sign": {"agree": 3, "disagree": 0}, "on_each_pair's_order": {"agree": 3, "disagree": 0}, "mean_difference": 0.667, "mean_absolute_difference_as_percent_of_the_mean_size": 4.0, "mean_absolute_difference_in_changes_between_members_as_percent_of_their_mean_size": 12.9}, "LDA against r²SCAN+rVV10": {"on_each_member's_sign": {"agree": 3, "disagree": 0}, "on_each_pair's_order": {"agree": 3, "disagree": 0}, "mean_difference": -0.0333, "mean_absolute_difference_as_percent_of_the_mean_size": 1.0, "mean_absolute_difference_in_changes_between_members_as_percent_of_their_mean_size": 12.9}}}]}